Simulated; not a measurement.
{"formula": "BaLaCuTe3", "space_group": "P2_1/m", "property": "spin–orbit splittings at the band edges", "method": {"name": "r²SCAN with spin–orbit coupling", "program": "dft", "known_error": "In our tests on 11 semiconductors with no atom heavier than tellurium, r²SCAN's split-off energies were typically 5% under the measured ones (in Carrier and Wei, arXiv:cond-mat/0403409), while its gaps are usually too narrow, and its spin splittings have had only one test against measurement (Sakano et al., arXiv:1205.3005)."}, "notes": ["The bands, and so the gap, were made self-consistent with spin–orbit coupling, with no atom moved.", "The crystal has an inversion, which with time reversal keeps every level twofold, so no band's spins are split.", "The remaining notes are on the crystal's structure and ground state.", "r²SCAN+rVV10 puts Cu's and Ag's filled d levels too high, so such a compound's gap is typically 0.6 to 1.1 eV too narrow, and can close."], "caution": "Some of these results are doubtful; see the notes after them.", "structure": {"cell": {"a": 9.618, "b": 4.508, "c": 9.846, "beta": 102.8}, "sites": [["Ba", "2e", 0.1793, 0.25, 0.2421], ["La", "2e", 0.6716, 0.25, 0.1656], ["Cu", "2e", 0.0811, 0.25, 0.5901], ["Te", "2e", 0.1022, 0.25, 0.864], ["Te", "2e", 0.5647, 0.25, 0.8255], ["Te", "2e", 0.8009, 0.25, 0.4869]], "relaxed_in": "r²SCAN+rVV10", "starting_structure": "a calculated one from the Alexandria database"}, "values": {"r²SCAN_gap_without_the_coupling_eV": 0.74, "r²SCAN_gap_with_the_coupling_eV": 0.66, "valence_top_at": "Γ", "conduction_bottom_at": "Γ", "valence_spin_splitting_meV": 0, "valence_spin_splitting_coefficient_α_eV_Å": 0, "conduction_spin_splitting_meV": 0, "conduction_spin_splitting_coefficient_α_eV_Å": 0}, "ground_state": {"method": "r²SCAN+rVV10", "program": "dft", "energy_above_hull_meV_per_atom": 32, "magnetic_order": "none"}, "notes_on_the_results": {"notes": ["Without the coupling, the valence edge at Γ has three levels within 351 meV. With it, the second pair of levels there lies 153 meV lower than the first, and the third 517 meV lower. The closest fit to one threefold level has a split-off energy of 347 meV. That doesn't count as a value, since levels so far apart may be unrelated, and fit by chance.", "Without the coupling, the conduction edge isn't a threefold level that lies clear of the other bands, so it gets no split-off energy.", "The remaining notes are on the crystal's structure and ground state.", "The crystal lies 32 meV per atom above another structure of this formula, a measured one (COD 1522269) in space group Pnma."]}, "run_times": {"this_property": ["r²SCAN single point, 2 runs (12 atoms): 11 s (30 k-points) and 22 s (90 k-points) on 4 vCPUs (AMD EPYC).", "r²SCAN single point with band energies, 2 runs (12 atoms, 60 k-points): 10 s (bands at 24 k-points) and 17 s (bands at 124 k-points) on 16 vCPUs (AMD EPYC).", "r²SCAN+SOC single point with band energies (12 atoms, 36 k-points, with a search for the band edges over many further k-points): 22 s on 16 vCPUs (AMD EPYC).", "Together these used 15 vCPU-minutes."]}}